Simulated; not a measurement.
{"property": "capture of carriers at a defect's level", "host": "diamond", "formula": "C", "space_group": "Fd-3m", "defect": "B on a site of C next to Mg on a site of C", "symbol": "B_C–Mg_C", "level": "(0/-1)", "series": ["Capture at the levels of B_C–Mg_C in diamond", "Capture at the (0/-1) level of B_C in diamond, alone and with a neighbouring defect", "Capture at the (0/-1) level of Mg_C in diamond, alone and with a neighbouring defect"], "method": "Every value is calculated by DFT, and not measured, in our plane-wave PAW DFT code. Each is under its method's name: the screened hybrid HSE06; DD-r²SCAN, which is r²SCAN with a share of 1/ε∞ = 0.173 of unscreened exact exchange; the middle-range hybrid HISS; or plain r²SCAN, whose gap is too narrow. The cell has 216 sites, on r²SCAN's lattice, with a shifted 2×2×2 k-mesh and smooth cutoffs centred on 390 eV (HSE06, DD-r²SCAN, HISS and r²SCAN). Each charge's start came from a search of many sites, shapes and spins in r²SCAN and HSE06, on an earlier build. HSE06 relaxed those starts. To find two states that a downhill path joins, one charge's structure is then given the other charge and relaxed. Each method relaxed both states at those spins, and followed each along the line through the minima, with closed shells kept unpolarised. Lower electronic states were searched for at both minima's structures, and not at the other points. The points take a looser SCF tolerance than the default, which moved a test's energy by under 0.2 meV. Where the carrier leaves its orbital on the defect, the difference of the two curves is extended as a straight line. Levels have Kumagai and Oba's correction (Phys. Rev. B 89, 195205), and count from that method's own band edges. Cross-sections follow Alkauskas, Yan and Van de Walle (Phys. Rev. B 90, 075202), on each method's anharmonic curves. All take HSE06's electron–phonon coupling with the bands within 26 meV of the edge, uncorrected for the cell's charge, and a point charge's Sommerfeld factor at HSE06's harmonic mean mass. That analysis is by our own code. There is no spin–orbit coupling, dispersion term, vibrational entropy or narrowing of the gap by vibrations.", "lab_check": {"result": "This kind missed most of the marks that were set before it was compared with measurements. Only its levels passed. The figures are HSE06's, mostly for Si, Ge and GaN, and no gate oxide or silicon nitride was checked.", "levels": "Passed in HSE06 and DD-r²SCAN, and missed in the other two. 55 of 57 were found, and missed by 0.13 eV on average (10% of the gap), and by up to 0.67. DD-r²SCAN's missed by 0.13, HISS's by 0.18 and r²SCAN's by 0.28. Differences within a host missed by 0.14 eV, which is 90% of their mean size, though those over 0.2 eV had the right sign in 93% of pairs. The only three in oxides (Ga₂O₃ and ZnO) were all about 0.4 eV too shallow (34 to 71% of their depth). HSE06's gaps of GaN and AlN are 8% too narrow, and the other hybrids' 5 to 16% too wide. Oxides' gaps may be further off.", "relaxation_energies": "Missed. 20 were too large by 0.17 eV on average (53% of the measured mean), as an offset and not a factor, and the other hybrids' were larger still. In GaN about 0.07 eV of that comes from how the measured ones are defined. Changes within a host were good to 28%, and those over 0.1 eV had the right sign in 96% of pairs. Ten phonon energies were 37% too low, largely as they leave out the ions beyond the cell.", "light": "Missed. All 16 energies were too low, by 0.45 eV on average (17%; DD-r²SCAN's missed by 12% and HISS's by 11%) and by up to 1.3 in ZnO, though changes over 0.2 eV within a host all had the right sign. Ten widths in GaN were within 11% on average, but their order was unreliable.", "cross_sections": "Missed badly. 30 of 44 got a value. The 16 that release under three times their relaxation energy were off by a median factor of 10, and by up to 10⁵. The other 14 were off by a median factor of about 6,000, and by up to 10¹⁰ or more, nearly all too low, as were all 7 at attractive centres.", "barriers": "Missed. The cross-sections' own had a value for only 11, which missed by 0.02 eV on average, or as much as their size. Of the 16 classical barriers on the curves, 8 were under 0.1 eV, and the rest were 0.12 to 2.3 eV. So a high barrier or a small cross-section here doesn't show that the real capture is slow."}, "known_error": "A random sample, of 69 levels of 25 defects, was repeated in HSE06 in a cell about twice as large, at one k-point. In gaps over 2 eV the levels moved by 0.3% of the gap on average, the relaxation energies by 1.5% of their mean and the barriers by 5% of theirs. In narrower gaps those were 1.3%, 7% and 27%, the last mostly in a few cases. Cross-sections typically moved under twofold, but at worst by over 10⁵ (in Ge). By the later, fuller set of those repeats, about one in nine distances between the minima, and one in seven Huang–Rhys factors, moved by 10% or more. Searching 26 crossings in all coordinates changed their barriers by about 20% of their mean, and lowered 5 by over 0.1 eV. In a small cell, VASP's HSE06 repeated 172 sums of the two relaxation energies to 0.3% of their mean in the wider gaps, and to 0.5% in the narrower. In one more it ended in another electronic state, and was 55% higher. A barrier that rests on an extended curve is rough. Searching 61 defects again, with three times the random moves, found a lower state at 7 of their 183 stable charges (4%).", "definitions": "Q is the mass-weighted distance along the straight line from the higher charge's minimum (x = 0) to the lower's (x = 1). A charge's relaxation energy is its energy at the other's structure above its own minimum. Its phonon energy is from the cell's curvature along Q about that minimum, and its Huang–Rhys factor counts the phonons in its relaxation. A barrier on the curves is the least classical energy at which the two states meet, with the carrier at its band's edge. Tunnelling or a crossing off the line can make a real activation energy far lower, and a repulsive centre's field adds to it. Marcus's is (released − λ)²/4λ, for the mean relaxation energy λ, where the two are within twofold. A capture is inverted if it releases more than the final charge's relaxation energy. Light's energies are vertical ones, between the level and that band's edge. They're given where they lie in the gap and both charges keep the carrier on the defect, and don't show that it glows. A width is at half height, for a Gaussian. It takes one vibration along the line for all those in the cell, and so is narrower than they would give wherever soft and stiff ones both take part. A cross-section is for direct capture by many phonons alone, into one final structure, and is the coefficient over √(3kT/m), with the density-of-states mass. It leaves out capture through excited or hydrogen-like states, other vibrations, Auger capture and light, so a real one can be far larger. The carrier is taken to be in its band, though many oxides trap holes by themselves. A host's atom between the sites, with an empty site beside it, has sometimes just swung aside by about 1 Å, with its bonds whole. A small v is a vacancy.", "band_gap_eV": {"HSE06": 5.29, "DD-r²SCAN": 5.59, "HISS": 6.02, "r²SCAN": 4.36}, "level_above_valence_band_eV": {"HSE06": 2.11, "DD-r²SCAN": 2.24, "HISS": 2.38, "r²SCAN": 1.7}, "distance_between_the_minima_u½Å": {"HSE06": 0.52, "DD-r²SCAN": 0.52, "HISS": 0.56, "r²SCAN": 0.48}, "longest_move_of_an_atom_Å": {"HSE06": 0.07, "DD-r²SCAN": 0.07, "HISS": 0.07, "r²SCAN": 0.06}, "states": [{"charge": 0, "net_spin_μB": 1, "structure_in_HSE06": "One Mg lies on a 4-fold site of C, with 11 C at 1.87 to 2.59 Å and 1 B at 1.88 Å. One B lies 0.60 Å from a 4-fold site of C, with 3 C at 1.52 Å and 1 Mg at 1.88 Å. Those two atoms are 1.88 Å apart. Only an atom's twelve nearest neighbours are counted, and others may be as near as the last.", "relaxation_energy_eV": {"HSE06": 0.16, "DD-r²SCAN": 0.18, "HISS": 0.21, "r²SCAN": 0.09}, "phonon_energy_meV": {"HSE06": 70, "DD-r²SCAN": 74, "HISS": 76, "r²SCAN": 64}, "Huang_Rhys_factor": {"HSE06": 2.3, "DD-r²SCAN": 2.4, "HISS": 2.8, "r²SCAN": 1.3}}, {"charge": -1, "net_spin_μB": 0, "structure_in_HSE06": "One Mg lies on a 4-fold site of C, with 11 C at 1.86 to 2.58 Å and 1 B at 1.90 Å. One B lies 0.55 Å from a 4-fold site of C, with 3 C at 1.52 Å and 1 Mg at 1.90 Å. Those two atoms are 1.90 Å apart. Only an atom's twelve nearest neighbours are counted, and others may be as near as the last.", "relaxation_energy_eV": {"HSE06": 0.17, "DD-r²SCAN": 0.19, "HISS": 0.23, "r²SCAN": 0.14}, "phonon_energy_meV": {"HSE06": 73, "DD-r²SCAN": 77, "HISS": 79, "r²SCAN": 73}, "Huang_Rhys_factor": {"HSE06": 2.4, "DD-r²SCAN": 2.5, "HISS": 2.9, "r²SCAN": 2.0}}], "electron_capture": {"reaction": "B_C–Mg_C(0) + e⁻ → B_C–Mg_C(-1)", "centre": "neutral", "energy_released_eV": {"HSE06": 3.19, "DD-r²SCAN": 3.34, "HISS": 3.63, "r²SCAN": 2.65}, "barrier_on_the_curves_eV": {"HSE06": "over 2.5", "DD-r²SCAN": "over 2.5", "HISS": "over 2.5", "r²SCAN": "over 2.5"}, "Marcus's_barrier_eV": {"HSE06": "over 2.5", "DD-r²SCAN": "over 2.5", "HISS": "over 2.5", "r²SCAN": "over 2.5"}, "emitted_light_eV": {"HSE06": 3.01, "DD-r²SCAN": 3.15, "HISS": 3.41, "r²SCAN": 2.51}, "its_width_at_0_K_eV": {"HSE06": 0.27, "DD-r²SCAN": 0.29, "HISS": 0.31, "r²SCAN": 0.25}, "absorbed_light_that_frees_the_carrier_eV": {"HSE06": 3.35, "DD-r²SCAN": 3.52, "HISS": 3.84, "r²SCAN": 2.74}, "doubts_on_the_cross_section": "In HSE06 the capture releases over three times its relaxation energy, where one vibration gives far too little, and other routes usually take over. The coupling is that of one of several orbitals of nearly the same energy, so the carrier's own may differ.", "direct_multiphonon_cross_section_at_300_K_cm²": {"HSE06": "under 1e-24", "DD-r²SCAN": "under 1e-24", "HISS": "under 1e-24", "r²SCAN": "under 1e-24"}, "in_HSE06": {"coupling_eV_per_u½Å": 0.034, "coupling_taken_at": "B_C–Mg_C(-1)", "Sommerfeld_factor_at_300_K": 1.0}}, "hole_capture": {"reaction": "B_C–Mg_C(-1) + h⁺ → B_C–Mg_C(0)", "centre": "attractive", "energy_released_eV": {"HSE06": 2.11, "DD-r²SCAN": 2.24, "HISS": 2.38, "r²SCAN": 1.7}, "barrier_rests_on_an_extended_curve_in": "HSE06, DD-r²SCAN and HISS", "barrier_on_the_curves_eV": {"HSE06": "over 2.5", "DD-r²SCAN": "over 2.5", "HISS": "over 2.5", "r²SCAN": "not found, as the level stops moving"}, "Marcus's_barrier_eV": {"HSE06": "over 2.5", "DD-r²SCAN": "over 2.5", "HISS": "over 2.5", "r²SCAN": "over 2.5"}, "emitted_light_eV": {"HSE06": 1.95, "DD-r²SCAN": 2.07, "HISS": 2.17, "r²SCAN": 1.62}, "its_width_at_0_K_eV": {"HSE06": 0.24, "DD-r²SCAN": 0.26, "HISS": 0.29, "r²SCAN": 0.13}, "absorbed_light_that_frees_the_carrier_eV": {"HSE06": 2.28, "DD-r²SCAN": 2.43, "HISS": 2.61, "r²SCAN": 1.85}, "doubts_on_the_cross_section": "In HSE06 the capture releases over three times its relaxation energy, where one vibration gives far too little, and other routes usually take over. An attractive centre often captures much faster through its hydrogen-like states.", "direct_multiphonon_cross_section_at_300_K_cm²": {"HSE06": "under 1e-24", "DD-r²SCAN": "under 1e-24", "HISS": "under 1e-24"}, "in_HSE06": {"coupling_eV_per_u½Å": 0.073, "coupling_taken_at": "B_C–Mg_C(0)", "Sommerfeld_factor_at_300_K": 16.0}}, "agreement_between_methods": {"the_level_lies": {"in the gap's lower half": "HSE06, DD-r²SCAN, HISS and r²SCAN"}, "the_lower_barrier_on_the_curves_is": {"neither, within 0.05 eV or both too high": "HSE06, DD-r²SCAN and HISS"}, "the_electron's_capture_is": {"inverted": "HSE06, DD-r²SCAN, HISS and r²SCAN"}, "the_hole's_capture_is": {"inverted": "HSE06, DD-r²SCAN, HISS and r²SCAN"}, "range_of_λ_among_the_hybrids_as_percent_of_its_mean": 26}, "atoms_in_HSE06": {"orbital_that_takes_the_carrier": "By Löwdin's projections at x = 0.5 and one k-point, which can make like atoms differ, it has 46% on C6 (mostly p), 12% on C5 (mostly p) and 8% on C4 (mostly p), and 8% on the half of the atoms that is furthest from the defect.", "bonds_and_near_distances_that_change_most_Å_from_0_to_-1": ["C6–Mg1 1.922 → 1.859", "C3–Mg1 2.361 → 2.410", "C2–Mg1 2.361 → 2.410", "C1–Mg1 2.365 → 2.410", "C7–C9 1.541 → 1.519", "C10–C8 1.541 → 1.519"], "columns": "atom | place at x = 0, in Å from the defect's middle | move to x = 1, in Å | moments at x = 0 and 1, in μB", "nearest_atoms": ["Mg1 | 0.54 -0.54 -0.54 | 0.04 -0.04 -0.04 | 0.07 0.00", "B1 | -0.54 0.54 0.54 | 0.03 -0.03 -0.03 | 0.00 0.00", "C1 | 0.74 1.12 1.12 | 0.00 -0.01 -0.01 | 0.00 0.00", "C2 | -1.12 -0.74 1.12 | 0.00 0.00 -0.01 | 0.00 0.00", "C3 | -1.12 1.12 -0.74 | 0.00 -0.01 0.00 | 0.00 0.00", "C4 | 1.70 -1.73 0.34 | 0.02 0.01 0.02 | 0.07 0.00", "C5 | 1.70 0.34 -1.73 | 0.02 0.02 0.01 | 0.07 0.00", "C6 | -0.35 -1.75 -1.75 | -0.01 0.03 0.03 | 0.38 0.00", "C7 | -1.11 -2.50 -0.70 | -0.02 -0.01 -0.02 | 0.03 0.00", "C8 | -1.11 -0.70 -2.50 | -0.02 -0.02 -0.01 | 0.03 0.00", "C9 | -2.00 -3.39 -1.59 | -0.01 -0.01 0.01 | 0.03 0.00", "C10 | -2.00 -1.59 -3.39 | -0.01 0.01 -0.01 | 0.03 0.00"]}, "curves_in_HSE06": {"columns": "x | Q in u½Å | the cell's energy in eV above its own minimum, of B_C–Mg_C(0) | of B_C–Mg_C(-1). Brackets mark a point that the curve leaves out, as one charge's electrons are changing their state there or before it, and a dash one that wasn't obtained.", "points": ["-4.01 | -2.10 | 2.594 | 4.105", "-2.93 | -1.53 | 1.397 | 2.586", "-1.92 | -1.00 | 0.599 | 1.448", "-0.93 | -0.49 | 0.141 | 0.642", "0.00 | 0.00 | 0.000 | 0.174", "0.25 | 0.13 | 0.010 | 0.098", "0.50 | 0.26 | 0.040 | 0.044", "0.75 | 0.39 | 0.091 | 0.011", "1.00 | 0.52 | 0.161 | 0.000", "1.89 | 0.99 | (0.325) | 0.141", "2.85 | 1.49 | – | 0.599", "3.82 | 2.00 | – | 1.396", "4.87 | 2.54 | – | 2.591"]}, "host_crystal": {"primitive_cell_Å": ["0.0000 1.7799 -1.7799", "-1.7799 -1.7799 0.0000", "0.0000 1.7799 1.7799"], "supercell_matrix": [[-3, 0, 3], [-3, 0, -3], [-3, -6, -3]], "nearest_image_Å": 10.7, "means_over_directions_in_r²SCAN": {"optical_permittivity": 5.78, "static_permittivity": 5.78}, "masses_of_one_band_and_valley_in_HSE06": {"electron": {"density_of_states": 0.48, "harmonic_mean": 0.37}, "hole": {"density_of_states": 0.61, "harmonic_mean": 0.33}}}, "notes_on_the_results": {"notes_with_values_in_HSE06_unless_they_name_another_method": ["In r²SCAN the level stops moving along the line before it reaches the valence band. An excited state, which an extended curve may follow, or other motions could still take it there, so this doesn't show that holes are captured slowly."]}, "run_times": ["HSE06 relaxation and search for lower electronic states in our DFT code, 3 runs (216 atoms): 23 to 45 s each on one H100.", "HSE06 in our DFT code: both charges' relaxations, the points of both curves, and the searches for lower electronic states (216 atoms): 192 s on one H100.", "HSE06 relaxation of the perfect supercell, and band edges in the primitive cell, in our DFT code (216 atoms): 9 s on one H200.", "HSE06 electron–phonon couplings with the band edges in our DFT code (216 atoms): 112 s on one H100.", "DD-r²SCAN in our DFT code: both charges' relaxations, the points of both curves, and the searches for lower electronic states (216 atoms): 205 s on one H100.", "DD-r²SCAN relaxation of the perfect supercell, and band edges in the primitive cell, in our DFT code (216 atoms): 15 s on one H200.", "HISS in our DFT code: both charges' relaxations, the points of both curves, and the searches for lower electronic states (216 atoms): 286 s on one H100.", "HISS relaxation of the perfect supercell, and band edges in the primitive cell, in our DFT code (216 atoms): 27 s on one H200.", "r²SCAN in our DFT code: both charges' relaxations, the points of both curves, and the searches for lower electronic states (216 atoms): 1,115 s on 32 vCPUs (AMD EPYC 9755).", "r²SCAN relaxation of the perfect supercell, and band edges in the primitive cell, in our DFT code (216 atoms): 27 s on 32 vCPUs (Intel Xeon)."]}